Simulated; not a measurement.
{"formula": "Zr2CuAg", "space_group": "P4mm", "property": "Bader charges", "method": {"name": "r²SCAN, with Bader's analysis of the density", "program": "our DFT code", "known_error": "In our tests on over 100 crystals, our DFT code's and VASP's mean charges of an element differed by 0.01 e in the median, and by about 0.3 e at most, in perchlorates, where our DFT code's match a calculation with all the electrons."}, "notes": ["A Bader charge is not an oxidation state: in a salt it's usually smaller, and in an alloy it also counts how the atoms share the space.", "Our own script averages the atoms' charges, and gives any maximum of the density on a bond between two like atoms of a non-metal or metalloid to those atoms.", "Electrons between the atoms, as in an electride, count as an atom's unless the density has a maximum there."], "caution": "Some of these results are doubtful; see the notes after them.", "structure": {"cell": {"a": 3.384, "c": 6.525}, "sites": [["Zr", "1a", 0, 0, 0], ["Zr", "1b", 0.5, 0.5, 0.3023], ["Cu", "1a", 0, 0, 0.5303], ["Ag", "1b", 0.5, 0.5, 0.7427]], "relaxed_in": "r²SCAN", "starting_structure": "a calculated one from the Alexandria database"}, "values": {"mean_charges_e": {"Zr": null, "Cu": -0.69, "Ag": -0.84}, "mean_basin_volumes_Å3": {"Zr": 17.8, "Cu": 17.0, "Ag": 20.9}, "electrons_outside_the_atoms_per_formula_unit": null}, "ground_state": {"method": "r²SCAN", "program": "our DFT code", "energy_above_hull_meV_per_atom": 38, "magnetic_order": "none"}, "notes_on_the_results": {"notes": ["The density has maxima away from the nuclei, whose 0.25 electrons per formula unit belong to no atom.", "Some are so faint that a small change of the density could remove them. Zr has +0.89 e with them and about +0.76 without, so its charge is not settled."]}, "run_times": {"this_property": ["Our DFT code, r²SCAN single point with Bader charges (4 atoms, 2,744 k-points): 36 s on 4 vCPUs (AMD EPYC)."]}}